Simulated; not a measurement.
{"formula": "Ag2MgSnS4", "space_group": "P-42m", "property": "large polarons", "method": {"name": "r²SCAN, by Fröhlich's model and Feynman's solution of it, from the band masses, the Born charges and the vibrations at Γ", "program": "dft", "known_error": "In our tests on six simple semiconductors and halides, the electrons' coupling lay within 20% of the value that follows from measurements in five (listed by Devreese, arXiv:cond-mat/0004497) and was half of it in CuCl (whose measured phonon we took from memory), and holes, edges of d or f bands and compounds of Pb, Bi or Po weren't tested."}, "notes": ["Spin–orbit coupling is left out. Where an edge is made of the levels of Sn, other than s levels, it can change that carrier's mass severalfold, and the other values change with the mass.", "Masses are in electron masses, at the polar phonons' energy from each band edge, and α is the Fröhlich coupling. The model leaves out short-range forces, which can trap a carrier whatever its α.", "The remaining notes are on the crystal's structure and ground state.", "r²SCAN puts Cu's and Ag's filled d levels too high, so such a compound's gap is typically 0.6 to 1.1 eV too narrow, and can close."], "caution": "Some of these results are doubtful; see the notes after them.", "structure": {"cell": {"a": 5.65, "c": 5.98}, "sites": [["Ag", "2e", 0.5, 0, 0], ["Mg", "1b", 0.5, 0.5, 0.5], ["Sn", "1c", 0, 0, 0.5], ["S", "4n", 0.2471, 0.2471, 0.2653]], "relaxed_in": "r²SCAN", "starting_structure": "a calculated one, made by putting other elements into a structure from the Materials Project or the Crystallography Open Database and relaxing it with the learned potential PET-OMat"}, "values": {"electron_frohlich_coupling": 0.447, "electron_polaron_binding_meV": 16, "electron_polaron_mass_m_e": 0.22, "hole_frohlich_coupling": 0.963, "hole_polaron_binding_meV": 35, "hole_polaron_mass_m_e": 1.3, "mean_longitudinal_polar_phonon_meV": 36}, "ground_state": {"method": "r²SCAN", "program": "dft", "energy_above_hull_meV_per_atom": 22, "magnetic_order": "none"}, "notes_on_the_results": {"notes": ["ε∞ is 5.96 and ε₀ is 8.46, and 1/ε∞ − 1/ε₀, as a mean over directions, is 0.0497. The longitudinal polar modes that screen most lie between 25 and 46 meV.", "Electrons, at Γ: the conductivity mass is 0.21, and α uses ⟨√m⟩² = 0.21. Summed over the polar modes, α is 0.45, and with a mean phonon of 36 meV the length √(ħ/2mω) is 22.4 Å. The polaron is bound by 16.3 meV, and its mass is 0.22. Another valley at A, 0.11 eV further from the gap, is left out.", "Holes, at Γ: the conductivity mass is 1.1, and α uses ⟨√m⟩² = 0.95, over 2 bands. Summed over the polar modes, α is 0.96, and with a mean phonon of 36 meV the length √(ħ/2mω) is 10.5 Å. The polaron is bound by 35.4 meV, and its mass is 1.3. By direction and band, the masses run from about 0.21 to 5.2 or more, so one mass stands for them only roughly. Another valley at A, 0.12 eV further from the gap, is left out.", "With so narrow a calculated gap, ε∞ and a light band's mass can be far off, and the polarons' values with them.", "The remaining notes are on the crystal's structure and ground state.", "Another structure of this formula, one from Alexandria in space group I-4, lies 17 meV per atom below the crystal."]}, "run_times": {"this_property": ["r²SCAN DFPT Γ-point phonons, permittivity and Born charges with their ground state (8 atoms, 128 k-points, further k-points of its own for the field's response): 35 s on 16 vCPUs (AMD EPYC).", "r²SCAN single point with band energies, 7 runs (8 atoms, 128 k-points): from 10 s (bands at 9 k-points) to 17 s (bands at 49 k-points) on 4 vCPUs (AMD EPYC), summing to 83 s.", "Together these used 15 vCPU-minutes."]}}